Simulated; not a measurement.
{"formula": "CuZn(OH)3Cl", "space_group": "P2_1/m", "property": "magnetic ground state among collinear orders", "method": {"name": "r²SCAN+U+rVV10 (U = 3 eV on Cu)", "program": "dft", "known_error": "It can choose the wrong order, or give one to a crystal that really has none, and on three antiferromagnets of divalent Cu in our tests, r²SCAN with a U made the strongest coupling 1.3 to 1.9 times the measured one. Its competing phases and elements may have used one too. Put on one zero, their energies agreed within 0.13 meV per atom in nine of ten, but about one magnetic run in fifty ended in another state."}, "notes": ["The moments are spins alone, and a site's is that within a sphere whose radius is about 0.4 of its atom's shortest bond.", "A label such as O1 counts that element's sites, in the structure's order.", "In our tests on ten oxides and oxychlorides of divalent Cu, the gap in r²SCAN with a U missed measured ones by 0.4 eV on average, and was from 1.0 too narrow to 0.4 too wide."], "caution": "Some of these results are doubtful; see the notes after them.", "structure": {"cell": {"a": 5.466, "b": 6.338, "c": 5.64, "beta": 91.39}, "sites": [["Cu", "2a", 0, 0, 0], ["Zn", "2e", 0.4888, 0.25, 0.023], ["O", "2e", 0.1381, 0.25, 0.8446], ["O", "4f", 0.3218, 0.5165, 0.1568], ["H", "2e", 0.0994, 0.25, 0.6759], ["H", "4f", 0.3086, 0.5462, 0.3248], ["Cl", "2e", 0.8031, 0.25, 0.3544]], "relaxed_in": "r²SCAN+U+rVV10 (U = 3 eV on Cu)", "starting_structure": "a calculated one from the Materials Project"}, "values": {"magnetic_order": "antiferromagnetic", "kind_of_order_is_decided_in_this_method": true, "net_moment_μB_per_formula_unit": 0.0, "site_moments_μB": {"Cu": [0.72, -0.72], "O1": [0.06, -0.06]}, "list_of_orders": [{"order": "the ground state's order (spins opposed in none of the Cu–Cu pairs at 3.17 Å, all at 5.47 Å and none at 5.64 Å)", "energy_meV_per_magnetic_atom": -0.7}, {"order": "spins opposed in none of the Cu–Cu pairs at 3.17 Å, all at 5.47 Å and all at 5.64 Å", "energy_meV_per_magnetic_atom": -0.6}, {"order": "parallel spins", "energy_meV_per_magnetic_atom": 0}, {"order": "spins opposed in none of the Cu–Cu pairs at 3.17 Å, none at 5.47 Å and all at 5.64 Å", "energy_meV_per_magnetic_atom": 0.0}, {"order": "spins opposed in all of the Cu–Cu pairs at 3.17 Å, none at 5.47 Å and all at 5.64 Å", "energy_meV_per_magnetic_atom": 0.0}]}, "ground_state": {"method": "r²SCAN+U+rVV10", "program": "dft", "energy_above_hull_meV_per_atom": 1}, "notes_on_the_results": {"notes": ["By their coarse meshes of k-points, the list's energies can be several meV off.", "The lowest orders that were compared lie within 1 meV per magnetic atom of each other, so in this method the crystal would order only below about 10 K, if at all, unless other pairs of spins couple more strongly.", "Spins are parallel out to 3.17 Å, and opposed in all of the Cu–Cu pairs at 5.47 Å and in none at 5.64 Å. The spins form alternating (100) layers, 5.5 Å apart.", "This is the lowest state found from 13 collinear starts. The list's distances and energies, per Cu, are from rougher runs with fewer k-points, on the structure relaxed from parallel spins. With the full k-points, and relaxed only where that promised a gain, this state lies 0.7 meV per Cu below parallel spins. Relaxing this order promised next to no gain, so its structure is the one to which the parallel start relaxed. The list leaves out further states, from 0.0 up.", "The electrons with a U may settle in several states, and this is the lowest that a search found in this cell."]}}